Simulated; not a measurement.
{"formula": "Cs2KCdF5", "space_group": "Immm", "property": "band gap", "method": {"name": "HSE06, without phonons or spin–orbit coupling, but for the values that name the coupling", "program": "dft"}, "notes": ["Coordinates of k are in the reciprocal axes of the conventional cell."], "structure": {"cell": {"a": 4.363, "b": 6.397, "c": 13.954}, "sites": [["Cs", "4i", 0, 0, 0.2876], ["K", "2b", 0, 0.5, 0.5], ["Cd", "2d", 0.5, 0, 0.5], ["F", "2c", 0.5, 0.5, 0], ["F", "8l", 0, 0.2529, 0.1137]], "relaxed_in": "r²SCAN", "starting_structure": "a calculated one from the Alexandria database"}, "values": {"band_gap_eV": 6.09, "gap_type": "indirect", "valence_top_at": "zone-boundary point k = (0.5, 0.5, 0.5)", "conduction_bottom_at": "Γ", "least_direct_gap_eV": 6.31, "least_direct_gap_at": "Γ", "band_gap_with_spin_orbit_eV": 6.08}, "ground_state": {"method": "r²SCAN", "program": "dft", "energy_above_hull_meV_per_atom": 81, "band_gap_eV": 4.9, "magnetic_order": "none"}, "notes_on_the_results": {"notes": ["The gap with spin–orbit coupling is HSE06's, less the 0.01 eV that the coupling takes from the gap in r²SCAN on this structure."], "on_the_method": {"known_error": "In our tests on 19 halides to which it gave over 6 eV, HSE06 was 2 eV narrower than the measured gap on average."}}, "run_times": {"this_property": ["HSE06 single point with band energies (9 atoms, 36 k-points, bands at 4 k-points): 13 s on 16 vCPUs (Intel Xeon).", "r²SCAN+SOC single point with band energies (9 atoms, 48 k-points, with a search for the band edges over many further k-points): 9 s on 16 vCPUs (Intel Xeon).", "Together these used 5.9 vCPU-minutes.", "Of these, the runs added for a study of the band edges with spin–orbit coupling (methods run: r²SCAN+SOC) used 2.4 vCPU-minutes.", "A calculation may also rest on runs that weren't added for it."]}}